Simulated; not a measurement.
{"formula": "Na2FeSnS4", "space_group": "I-4", "property": "relaxed structure and formation energy", "method": {"name": "r²SCAN+rVV10", "program": "dft"}, "notes": ["A learned potential took the relaxation's first steps, and DFT finished it. No distortion of lower symmetry was looked for, except any that an order of spins or orbitals brings, so the crystal may be unstable against one.", "The values with spin–orbit coupling rest on a further run, with no atom moved and the spins started along c. All the others leave it out.", "The hull is built from a list of measured and predicted phases of these elements, in the same method. Most of those were relaxed by a learned potential and then loosely by DFT, which in a few left the potential's cell as it was.", "In our tests the cohesive energies of 22 transition metals missed by 0.4 eV per atom on average, and a compound carries its elements' errors in proportion.", "A label such as Na1 counts that element's sites, in the structure's order.", "Our list of phases has no other structure of this formula, so none was compared.", "Without a U, the gap in r²SCAN+rVV10 of a compound with moments on an open d shell can be several times too narrow.", "r²SCAN+rVV10 can choose the wrong magnetic order, or give one to a crystal that really has none."], "structure": {"cell": {"a": 6.402, "c": 9.46}, "sites": [["Na", "2a", 0, 0, 0], ["Na", "2c", 0, 0.5, 0.25], ["Fe", "2b", 0, 0, 0.5], ["Sn", "2d", 0, 0.5, 0.75], ["S", "8g", 0.198, 0.2459, 0.617]], "relaxed_in": "r²SCAN+rVV10", "before_relaxation": {"source": "a calculated one from the Alexandria database", "space_group": "I-4", "cell": {"a": 6.325, "c": 10.222}, "sites": [["Na", "2a", 0, 0, 0], ["Na", "2c", 0, 0.5, 0.25], ["Fe", "2b", 0, 0, 0.5], ["Sn", "2d", 0, 0.5, 0.75], ["S", "8g", 0.1948, 0.2404, 0.6166]]}}, "values": {"formation_energy_eV_per_atom": -0.865, "energy_above_hull_meV_per_atom": 58, "cohesive_energy_eV_per_atom": 3.74, "band_gap_eV": 0.7, "gap_is_direct": false, "least_direct_gap_eV": 0.78, "density_g_per_cm3": 2.99, "volume_Å3_per_atom": 24.23, "magnetic_order": "ferromagnetic", "kind_of_order_is_decided_in_this_method": true, "net_moment_μB_per_formula_unit": 4.0, "formation_energy_with_spin_orbit_eV_per_atom": -0.863, "band_gap_with_spin_orbit_eV": 0.71, "dimensions_of_bonding": 3, "is_polar": false, "nearest_neighbours_Å": {"Fe–S": 2.3, "Sn–S": 2.42, "Na–S": 2.76}, "neighbours": {"Na1": "4 S at 2.76 Å [NaS₄, with angles of 99 and 133°]", "Na2": "4 S at 2.79 Å [NaS₄ tetrahedron, angles 102 to 126°]", "Fe": "4 S at 2.30 Å [FeS₄ tetrahedron, angles 103 to 123°]", "Sn": "4 S at 2.42 Å [SnS₄ tetrahedron, angles 106 to 117°]", "S": "1 Fe at 2.30 Å, 1 Sn at 2.42 Å (Fe–S–Sn 115°) and 2 Na at 2.76 and 2.79 Å"}, "shortest_distances_of_other_pairs_Å": {"Na–Na": 3.98, "Na–Fe": 3.98, "Na–Sn": 3.98, "Fe–Sn": 3.98}, "lowest_mixture_of_other_formulas": [{"formula": "Na2SnS3", "space_group": "C2/c", "share_of_atoms": 0.75, "formation_energy_eV_per_atom": -1.053, "structure_is_by_analogy": true}, {"formula": "FeS", "space_group": "P4/nmm", "share_of_atoms": 0.25, "formation_energy_eV_per_atom": -0.532, "structure_is_from": "the Materials Project"}], "energy_above_that_mixture_meV_per_atom": 58}, "measured": ["Measured on NaSn0.5Fe0.5S2 (alloy, trigonal, R-3m): band gap 1.5 eV (powder)."], "notes_on_the_results": {"notes": ["Through its 4 S, each Na shares corners with 4 Na (Na–S–Na 92°), 4 Fe and 4 Sn. Through its 4 S, Fe shares corners with 8 Na and 4 Sn. Through its 4 S, Sn shares corners with 8 Na and 4 Fe.", "The formation energy is relative to bcc Na, ferromagnetic bcc Fe, grey Sn and orthorhombic S₈.", "The band gap is indirect, from a point near k = (0.27, 0.32, 0) to the zone-boundary point k = (0, 0, 1). Both edges of the gap belong to the minority spin. The least direct gap within one spin lies at a point near k = (0.3, 0.29, 0). Here k is in the reciprocal axes of the conventional cell."], "on_the_method": {"known_error": "On compounds with a large volume per atom in our tests, it missed measured formation enthalpies by 0.06 eV per atom and volumes by 1.7% on average. Its competing phases and elements may have used any of our builds. Put on one zero, their energies agreed within 0.13 meV per atom in nine of ten, but about one magnetic run in fifty ended in another state."}}, "run_times": {"relaxation_and_ground_state": ["The learned potential PET-OMat, first guess at the structure, which DFT may not use (8 atoms): 13 s on 4 vCPUs (AMD EPYC).", "r²SCAN+rVV10 single point, 7 runs: from 6 s (8 atoms, 4×4×4 k-mesh, light settings) to 52 s (8 atoms, 6×6×6 k-mesh, spin-polarised) on 4 vCPUs (Intel Xeon), summing to 2.5 min.", "r²SCAN+rVV10 single point, 9 runs (spin-polarised): from 5 s (8 atoms, 256 k-points) to 51 s (32 atoms, 64 k-points) on 16 vCPUs, summing to 2.7 min.", "r²SCAN+rVV10 relaxation, 3 runs (spin-polarised): from 15 s (16 atoms, 63 k-points, 2 steps) to 25 s (8 atoms, 5×5×5 k-mesh, 7 steps) on 16 vCPUs, summing to 56 s.", "r²SCAN+rVV10 single point with band energies, 3 runs (8 atoms, 256 k-points, spin-polarised): from 6 s (bands at 28 k-points) to 14 s (bands at 15 k-points) on 16 vCPUs, summing to 29 s.", "r²SCAN+rVV10 single point with band energies (8 atoms, 4×4×4 k-mesh, bands at 13 k-points, spin-polarised): 16 s on 4 vCPUs (Intel Xeon).", "r²SCAN+rVV10+SOC single point with band energies (8 atoms, 4×4×4 k-mesh, bands at 13 k-points): 14 s on 16 vCPUs (Intel Xeon).", "Together these used 82 vCPU-minutes."]}}